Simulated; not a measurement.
{"formula": "SrMnO3", "space_group": "P6_3mc", "property": "Bader charges", "method": {"name": "r²SCAN+U (U = 1.7 eV on Mn), with Bader's analysis of the density", "program": "our DFT code", "known_error": "In our tests on over 100 crystals, our DFT code's and VASP's mean charges of an element differed by 0.01 e in the median, and by about 0.3 e at most, in perchlorates, where our DFT code's match a calculation with all the electrons."}, "notes": ["A Bader charge is not an oxidation state: in a salt it's usually smaller, and in an alloy it also counts how the atoms share the space.", "Our own script averages the atoms' charges, and gives any maximum of the density on a bond between two like atoms of a non-metal or metalloid to those atoms.", "The remaining notes are on the crystal's structure and ground state.", "In our tests on oxides, the gap in r²SCAN with a U missed measured ones by 0.5 eV on average, and was about as often too wide as too narrow.", "r²SCAN+U can choose the wrong magnetic order, or give one to a crystal that really has none."], "structure": {"cell": {"a": 5.479, "c": 4.846}, "sites": [["Sr", "2b", "1/3", "2/3", 0], ["Mn", "2a", 0, 0, 0.1644], ["O", "6c", 0.1536, 0.8464, 0.411]], "relaxed_in": "r²SCAN+U (U = 1.7 eV on Mn)", "starting_structure": "a calculated one from the Alexandria database"}, "values": {"mean_charges_e": {"Sr": 1.67, "Mn": 1.91, "O": -1.19}, "mean_basin_volumes_Å3": {"Sr": 16.9, "Mn": 6.5, "O": 13.2}}, "ground_state": {"method": "r²SCAN+U", "program": "our DFT code", "energy_above_hull_meV_per_atom": 49, "magnetic_order": "antiferromagnetic"}, "notes_on_the_results": {"notes": ["The remaining notes are on the crystal's structure and ground state.", "The crystal lies 49 meV per atom above another structure of this formula, one from the Materials Project in space group C222_1."]}, "run_times": {"this_property": ["Our DFT code, r²SCAN+U single point with Bader charges (20 atoms, 150 k-points, spin-polarised): 31 s on 16 vCPUs (Intel Xeon)."]}}